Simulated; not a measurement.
{"film": "amorphous In–Ga–Zn oxide (In:Ga:Zn = 1:2:1)", "defect": "one H in an oxygen vacancy", "method": "Plane-wave PAW DFT in VASP 6.6.1, with the potentials In_d, Ga_d_GW, Zn, O and H, at 450 eV, in a periodic amorphous cell of about 72 metal atoms, made self-consistent at the one k-point (¼, ¼, ¼). Each run begins with a rough one in PBEsol, which in a charged cell gives a BRMIX warning, as it starts from neutral atoms. Every run is a single point at a structure that r²SCAN relaxed in our DFT code, in a cell that a learned potential had quenched. A defect's structure is a minimum from a search about one site. It needn't be the lowest there, nor its charge the stable one. The cell has one defect for about 100 O, and a uniform background cancels any charge. Its O are matched to the perfect film's by the least movement, which also names any vacant site, and a distance from the defect is from the nearest of that site and its H. r²SCAN and LAK are meta-GGAs, and HSE06 is a screened hybrid. A shift is a core electron's binding energy, as XPS sees it, less its element's mean in the perfect cell. An initial-state shift has no hole, and is that of the depth of r²SCAN's 1s level, for the metals too. A shift with the hole comes from the cost in total energy of taking an electron from one atom's O 1s, In 3d, Ga 2p or Zn 2p shell and out of the cell, while the valence electrons relax, without spin, and the atoms and the other core electrons are held. That cost less the 1s level's depth is set against its mean over eight O, or two atoms of that metal, drawn at random from the perfect cell, and the difference is added to the initial-state shift. A defect's cell is aligned with the perfect one on the levels of the half of the atoms that lie furthest from the defect. The atoms described are any hydroxyl's O, the nearest metal to any H on metal and, where electrons are trapped, the nearby metal or pair of metals whose spheres gain most s electrons in r²SCAN. Beside an H, those must also match the metals that hold the electrons in our DFT code. If that leaves no O or no metal, the most changed one is added, which is that within 4 Å whose 1s level the defect moves most, up or down. In, Ga and Zn count as bonded to O within 2.65, 2.35 and 2.5 Å, and to H within 2.45, 2.2 and 2.25, and H to O within 1.3.", "film's_making": "The film is modelled by 8 cubic, periodic and stoichiometric cells of 171 atoms, with no surface and no hydrogen of their own. A learned potential cooled each from a melt, at 10 K/ps from 1,900 to 700 K, at no pressure. r²SCAN relaxed the cells to zero pressure, though a cube keeps a shear stress of about 1 GPa, and aged them: it put a vacancy (neutral, and +2) or a proton at each O, or a hydride beside each metal atom, relaxed, undid that and relaxed again, and kept any form that was over 0.04 eV lower with no O–O or metal–metal bond. A wider search can still find lower ones. A sputtered or ALD film isn't made so, and its structure may differ.", "known_errors": "An initial-state shift can have the wrong sign beside a defect: in our first 450 or so defects, r²SCAN's hole added 0.4 to 1.0 eV at a hydroxyl, and took 0.3 to 1.0 eV from a metal with trapped electrons, 0.2 ± 0.1 from a hydride's metal and 0.1 ± 0.2 from an O beside a vacancy. Beside a charged defect that was alone, with no free carriers, the shifts would be roughly 0.2 eV higher for each positive charge and lower for each negative one, which can be 100% of them, and that isn't added. The few drawn atoms leave the zero of the shifts with a hole unsure by about 0.04 eV, or 8% of a shift of 0.5 eV. In five defects' cells, a cutoff of 600 eV or four k-points moved r²SCAN's shifts by at most 0.01 eV, or 2% of their mean size. Between gases, such shifts were within about 5% of those of PySCF with all electrons, though each metal had only two or three gases. No larger cell was tried, and no second code has repeated a film.", "lab_check": "Against hydroxyls' measured O 1s shifts in eight crystalline hydroxides and oxyhydroxides, r²SCAN's were 14% (0.16 eV) off on average, mostly too small, which passes our bar of 25%. LAK's and HSE06's were 12% off. In amorphous InGaZnO₄, ZnGa₂O₄ and ZnAl₂O₄, seven separations of O 1s from a metal's line, less the same in that metal's own oxide, were 92% (0.23 eV) off in r²SCAN, which misses that bar, though the sources themselves scatter by 0.1 to 0.3 eV. The shifts of metal–metal bonds in GaSe and InSe had the right sign and were 33% too small, but are too few for a test. No shift at a vacancy or a hydride was checked.", "series": "XPS shifts: single H atoms in oxygen vacancies in amorphous In–Ga–Zn oxide (In:Ga:Zn = 1:2:1)", "cell": {"name": "cell 5, site 151", "atoms_with_no_defect": "In18 Ga36 Zn18 O99", "side_Å": 13.03, "film's_density_g/cm³": 5.66}, "charge": "+1", "hydrogen_is": "H on metal", "metals_about_the_vacant_site_in_the_perfect_film": "InGa2", "atoms_within_4_Å_of_the_defect_or_described_below,_by_their_numbers_in_this_cell,_xyz_in_Å": "the vacant site: -0.16 -0.14 0.30; H 170: 0.00 0.00 0.00; Ga 44: -0.58 0.06 -1.50; In 17: 1.53 1.04 0.74; Ga 51: -0.96 -0.77 2.43; O 89: -0.11 0.83 2.45; O 119: -0.17 -2.59 -0.67; Zn 67: 1.00 -2.58 0.86; O 150: 2.39 -1.22 0.71; O 120: -1.04 1.88 -1.86; O 75: -2.38 -0.33 -1.52; O 73: 0.57 -0.16 -2.86; O 136: 2.64 0.66 -1.29; O 139: 0.95 2.87 0.01; O 112: 0.22 -2.06 2.62; O 117: -2.61 -1.26 2.02; Ga 18: 3.10 -1.13 -1.02; In 3: -3.65 -1.02 0.07; Ga 29: -2.92 1.61 -1.44; Zn 69: -0.77 3.64 -0.67; O 98: 3.15 0.85 1.99; Ga 38: 2.07 1.13 -3.14; Ga 50: -1.72 -3.64 -0.74", "atoms": [{"line": "O 1s of atom 89", "is": "the most changed O within 4 Å", "neighbours_(and_how_many_O_each_metal_has)": "Ga at 1.82 Å (3 O), Ga at 1.87 Å (4 O), In at 2.38 Å (5 O)", "from_the_defect_Å": 2.36, "in_the_perfect_film": "Ga at 1.80 Å (4 O), Ga at 1.85 Å (4 O), In at 2.35 Å (5 O)", "moved_from_there_Å": 0.24, "initial-state_shift_in_r²SCAN_eV": 0.85, "of_which_the_change_from_the_perfect_film_eV": 0.77, "shift_with_the_hole_eV": {"r²SCAN": 0.75, "LAK": 0.78, "HSE06": 0.8}}, {"line": "Ga 2p of atom 44", "is": "the nearest metal to an H on metal", "neighbours": "O at 1.79, 1.84 and 1.91 Å; H at 1.61 Å; nearest metal Ga at 2.82 Å", "from_the_defect_Å": 1.61, "in_the_perfect_film": "O at 1.81, 1.82, 1.85 and 1.95 Å; nearest metal Ga at 2.83 Å", "moved_from_there_Å": 0.15, "initial-state_shift_in_r²SCAN_eV": 0.62, "of_which_the_change_from_the_perfect_film_eV": 0.4, "shift_with_the_hole_eV": {"r²SCAN": 0.37, "LAK": 0.38, "HSE06": 0.37}}], "other_atoms_within_4_Å": {"columns": "the atom (and its neighbours), its distance from the defect in Å, its initial-state shift in r²SCAN, and the change in that from the perfect film, in eV", "rows": ["In 17 (5 O and 1 H, was 5 O) 2.00 0.87 0.47", "Ga 51 (3 O, was 4 O) 2.36 0.97 0.87", "O 119 (InGaZn) 2.64 0.30 0.20", "Zn 67 (4 O) 2.76 0.11 0.33", "O 150 (InGa2Zn, was Ga2Zn) 2.78 0.36 0.50", "O 120 (Ga2Zn2) 2.84 0.09 0.14", "O 75 (In2Ga2) 2.84 0.48 0.18", "O 73 (Ga3) 2.92 0.12 0.03", "O 136 (InGa2Zn) 3.01 0.64 0.12", "O 139 (In2Zn) 3.02 -0.33 0.10", "O 112 (InGaZn) 3.04 0.13 0.53", "O 117 (InGaZn) 3.20 0.51 0.29", "Ga 18 (4 O) 3.46 0.23 0.23", "In 3 (6 O, was 5 O) 3.60 0.05 0.32", "Ga 29 (5 O) 3.64 -0.23 0.09", "Zn 69 (5 O) 3.78 -0.33 0.09", "O 98 (In2Ga) 3.83 -0.12 0.05", "Ga 38 (5 O) 3.92 0.09 -0.01", "Ga 50 (4 O) 3.97 -0.08 0.08"]}, "initial-state_shifts_in_r²SCAN_of_the_cell's_98_O": {"mean_change_from_the_perfect_film_of_the_11_within_4_Å_eV": 0.26, "greatest_eV": {"here": 1.08, "at_the_same_sites_in_the_perfect_film": 1.03}, "number_over_+0.8_eV": {"here": 4, "at_the_same_sites_in_the_perfect_film": 4}}, "rough_addition_to_the_shifts_beside_the_defect_if_it_were_alone,_with_no_background_or_free_carriers,_as_a_point_charge_in_the_film's_calculated_static_permittivity_eV": 0.21, "mean_seconds_for_one_hole_on_16_vCPUs,_with_the_last_two_starting_from_r²SCAN's_orbitals": {"the start in PBEsol": 186, "r²SCAN": 360, "LAK": 416, "HSE06": 2791}, "run_times": ["r²SCAN ground state, with core levels and field gradients, in VASP, 2 runs (171 atoms): 533 to 551 s each on 16 vCPUs (AMD EPYC, Intel Xeon).", "single points with a core hole in r²SCAN, then LAK, then HSE06, in VASP, 2 runs (171 atoms): 3,743 to 3,765 s each on 16 vCPUs (AMD EPYC).", "LAK ground state, with core levels and field gradients, in VASP (171 atoms): 752 s on 16 vCPUs (AMD EPYC).", "HSE06 ground state, with core levels and field gradients, in VASP (171 atoms): 2,330 s on 16 vCPUs (AMD EPYC)."]}